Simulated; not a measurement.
{"formula": "TaNbRh2", "space_group": "P4/mmm", "property": "relaxed structure and formation energy", "method": {"name": "r²SCAN", "program": "dft", "known_error": "On alloys and other crystals with few anions or none in our tests, it missed measured formation enthalpies by 0.05 eV per atom and volumes by 1.5% on average. Its competing phases and elements may have used any of our builds. Put on one zero, their energies agreed within 0.13 meV per atom in nine of ten, but about one magnetic run in fifty ended in another state."}, "notes": ["A learned potential took the relaxation's first steps, and DFT finished it. No distortion of lower symmetry was looked for, except any that an order of spins or orbitals brings, so the crystal may be unstable against one.", "The values with spin–orbit coupling rest on a further run, with no atom moved. All the others leave it out.", "The hull is built from a list of measured and predicted phases of these elements, in the same method. Most of those were relaxed by a learned potential and then loosely by DFT, which in a few left the potential's cell as it was.", "In our tests the cohesive energies of 22 transition metals missed by 0.4 eV per atom on average, and a compound carries its elements' errors in proportion.", "The states at the Fermi level are averaged over about 0.1 eV.", "The formation energy is relative to bcc Ta, bcc Nb and fcc Rh.", "Our list of phases has no other structure of this formula, so none was compared."], "values": {"formation_energy_eV_per_atom": -0.478, "energy_above_hull_meV_per_atom": 31, "cohesive_energy_eV_per_atom": 6.8, "band_gap_eV": 0.0, "states_at_fermi_level_per_eV_per_atom": 0.76, "unenhanced_sommerfeld_coefficient_mJ_per_K2_per_mol_of_atoms": 1.78, "density_g_per_cm3": 12.74, "volume_Å3_per_atom": 15.63, "magnetic_order": "none", "formation_energy_with_spin_orbit_eV_per_atom": -0.479, "band_gap_with_spin_orbit_eV": 0.0, "states_at_fermi_level_with_spin_orbit_per_eV_per_atom": 0.76, "dimensions_of_bonding": 3, "is_polar": false, "nearest_neighbours_Å": {"Ta–Rh": 2.77, "Nb–Rh": 2.8}, "neighbours": {"Ta": "8 Rh at 2.77 Å and 4 Ta at 2.85 Å [cuboctahedron]", "Nb": "8 Rh at 2.80 Å and 4 Nb at 2.85 Å [cuboctahedron]", "Rh": "4 Ta at 2.77 Å, 4 Nb at 2.80 Å and 4 Rh at 2.85 Å [cuboctahedron]"}, "shortest_distances_of_other_pairs_Å": {"Ta–Nb": 3.84}, "lowest_mixture_of_other_formulas": [{"formula": "TaRh2", "space_group": "I4_1/amd", "share_of_atoms": 0.6, "formation_energy_eV_per_atom": -0.633, "structure_is_from": "our own calculations"}, {"formula": "TaNb5Rh2", "space_group": "P-4m2", "share_of_atoms": 0.4, "formation_energy_eV_per_atom": -0.324, "structure_is_from": "OQMD"}], "energy_above_that_mixture_meV_per_atom": 31}, "structure": {"cell": {"a": 2.854, "c": 7.673}, "sites": [["Ta", "1a", 0, 0, 0], ["Nb", "1b", 0, 0, 0.5], ["Rh", "2h", 0.5, 0.5, 0.2466]], "relaxed_in": "r²SCAN", "before_relaxation": {"source": "a calculated one from the Alexandria database", "space_group": "P4/mmm", "cell": {"a": 2.886, "c": 7.683}, "sites": [["Ta", "1a", 0, 0, 0], ["Nb", "1b", 0, 0, 0.5], ["Rh", "2h", 0.5, 0.5, 0.2464]]}}, "notes_on_the_results": {"notes": ["No lower state came from starting with parallel or opposed spins."]}, "run_times": {"relaxation_and_ground_state": ["The learned potential PET-MAD, first guess at the structure, which DFT may not use (4 atoms): 9 s on 4 vCPUs (AMD EPYC).", "r²SCAN single point, 10 runs: from 5 s (4 atoms, 576 k-points, light settings) to 29 s (8 atoms, 288 k-points, spin-polarised, light settings) on 4 vCPUs (Intel Xeon), summing to 2.2 min.", "r²SCAN relaxation (4 atoms, 588 k-points, 4 steps): 9 s on 4 vCPUs (Intel Xeon).", "r²SCAN relaxation (4 atoms, 3,380 k-points, 6 steps): 17 s on 16 vCPUs (Intel Xeon).", "r²SCAN single point with band energies (4 atoms, 726 k-points, bands at 288 k-points): 10 s on 4 vCPUs (Intel Xeon).", "r²SCAN single point with density of states (4 atoms, 2,250 k-points): 21 s on 4 vCPUs (Intel Xeon).", "r²SCAN+SOC single point with density of states (4 atoms, 2,250 k-points): 33 s on 16 vCPUs (Intel Xeon).", "Together these used 25 vCPU-minutes."]}}